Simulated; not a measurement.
{"formula": "ZrIr0.75Pd0.25Ge", "space_group": "Pnma", "property": "random alloy", "of": {"alloy": "ZrIr1-xPdxGe", "x": 0.25}, "method": {"name": "r²SCAN on a special quasirandom cell of 60 atoms, at 0 K and without the entropy of mixing", "program": "The DFT code, and icet 4.0 for the arrangement", "known_error": "We have no test on such alloys, and in our tests on eight alloys of two metals, the mixing energy missed the measured or fitted one by 17 meV per atom on average, and by 48 in Cu–Au."}, "notes": ["Neither end member was found to have moments, and the cell was calculated without spin.", "The distances are means over each shared site's 4 nearest atoms."], "structure": {"cell": {"a": 6.631, "b": 4.016, "c": 7.595}, "sites": [["Zr", "4c", 0.022, 0.25, 0.1867], [{"Ir": 0.75, "Pd": 0.25}, "4c", 0.1483, 0.25, 0.5647], ["Ge", "4c", 0.2662, 0.25, 0.8823]], "relaxed_in": "r²SCAN", "starting_structure": "one between the relaxed ZrIrGe and ZrPdGe, both begun in the structure of ZrIrGe, which is a calculated one from the Materials Project"}, "values": {"mixing_energy_meV_per_atom": 11.1, "interaction_parameter_eV_per_shared_site": 0.177, "formation_energy_eV_per_atom": -0.953, "density_g_per_cm3": 10.99, "volume_Å3_per_atom": 16.85, "volume_above_vegards_law_percent": -0.1, "mean_nearest_neighbour_distances_Å": {"Ir–Ge": 2.52, "Pd–Ge": 2.54}}, "ground_state": {"method": "r²SCAN", "program": "dft", "energy_above_hull_meV_per_atom": 11}, "notes_on_the_results": {"notes": ["The mixing energy takes the end members on the cell's own k-points, and would be 10.9 meV per atom with them on their usual meshes. In our tests on small cells of metals, the k-points left errors of up to 4 meV per atom in the mixing energy.", "The structure is the supercell's average, in ZrIrGe's symmetry, and the atoms lie up to 0.06 Å from its sites. A learned potential took the relaxation's first steps, and DFT finished it.", "The formation energy is relative to ω-Zr (lower in r²SCAN than its usual form), fcc Ir, fcc Pd (ferromagnetic in r²SCAN, unlike the real metal; the moments lower that metal by about 10 meV per Pd atom) and diamond Ge."]}, "run_times": {"this_property": ["r²SCAN single point, 9 runs (12 atoms): from 11 s (168 k-points, light settings) to 40 s (168 k-points, spin-polarised, light settings) on 4 vCPUs (AMD EPYC), summing to 3.1 min.", "r²SCAN single point, 4 runs: from 10 s (12 atoms, 450 k-points) to 27 s (24 atoms, 96 k-points, spin-polarised, light settings) on 16 vCPUs (AMD EPYC), summing to 75 s.", "r²SCAN relaxation (12 atoms, 200 k-points, 7 steps): 14 s on 16 vCPUs (AMD EPYC).", "r²SCAN single point with band energies (12 atoms, 224 k-points, bands at 210 k-points): 13 s on 16 vCPUs (AMD EPYC).", "r²SCAN single point with density of states (12 atoms, 108 k-points, 864-point k-mesh for the density of states): 12 s on 16 vCPUs (AMD EPYC).", "r²SCAN+SOC single point with density of states (12 atoms, 108 k-points, 864-point k-mesh for the density of states): 39 s on 16 vCPUs (AMD EPYC).", "The learned potential PET-MAD, first guess at the structure, which DFT may not use (12 atoms): 12 s on 4 vCPUs (AMD EPYC).", "r²SCAN single point, 4 runs (12 atoms): from 15 s (168 k-points, light settings) to 27 s (168 k-points, spin-polarised, light settings) on 4 vCPUs (AMD EPYC), summing to 85 s.", "r²SCAN single point, 4 runs: from 13 s (12 atoms, 450 k-points) to 4.6 min (60 atoms, 120 k-points) on 16 vCPUs (AMD EPYC), summing to 6.0 min.", "r²SCAN relaxation, 2 runs: 14 s (12 atoms, 200 k-points, 5 steps) and 4.4 min (60 atoms, 48 k-points, 6 steps) on 16 vCPUs (AMD EPYC).", "r²SCAN single point with band energies, 2 runs (12 atoms, 224 k-points): 14 s (bands at 210 k-points) and 25 s (bands at 633 k-points) on 16 vCPUs (AMD EPYC).", "r²SCAN single point with band energies, 2 runs (12 atoms, 224 k-points): 23 s (bands at 32 k-points) and 25 s (bands at 27 k-points) on 4 vCPUs (AMD EPYC).", "The learned potential PET-MAD, relaxations of the shaken end members, with the choice of their supercell (60 atoms): 30 s on 4 vCPUs (AMD EPYC).", "icet and the learned potential PET-MAD, search for a special quasirandom structure, and its relaxation to start DFT from (60 atoms): 35 s on 4 vCPUs (AMD EPYC).", "Together these used 4.1 vCPU-hours.", "Of these, the runs added for a random alloy's supercell (methods run: r²SCAN, a learned potential) used 3.9 vCPU-hours.", "A calculation may also rest on runs that weren't added for it.", "Its runs, timed or not, include those on its pure end members."]}}